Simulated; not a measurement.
{"formula": "SmRu2Ge2", "space_group": "I4/mmm", "property": "surface energy and work function", "of": {"face": "(1 0 3)", "termination": "Ru, with Ge at 0.39 Å beneath it as cut"}, "method": {"name": "r²SCAN on a slab", "program": "our DFT code", "known_error": "In our r²SCAN tests, work functions were 0.2 eV too low on average and up to 0.7 (37 faces of 16 crystals), and five elements' mean surface energies within 21% of measurement; compounds' are untested."}, "notes": ["The surface stress is rough: in our test on one face of a metal, it went from 0.8 to 1.9 N/m with the mesh and the thickness.", "The slab is bare and stoichiometric. A learned potential (PET-OMat) chose its cut and starting positions, from which r²SCAN relaxed it. A reconstruction may have been missed, and no other thickness was tried.", "The remaining notes are on the crystal's structure and ground state.", "Sm is calculated as trivalent, with its 4f electrons held in the core, so their moment and levels are left out. Its PAW file is pslibrary's, regenerated with an added f projector that was set by agreement with VASP."], "structure": {"cell": {"a": 4.259, "c": 9.913}, "sites": [["Sm", "2a", 0, 0, 0], ["Ru", "4d", 0, 0.5, 0.25], ["Ge", "4e", 0, 0, 0.3675]], "relaxed_in": "r²SCAN", "starting_structure": "a measured one from the Crystallography Open Database", "slab": {"atoms": 30, "thickness_A": 15.7, "surface_cell": {"a": 4.26, "b": 8.36, "gamma": 104.8}}}, "values": {"surface_energy_J_per_m2": 1.54, "work_function_eV": 4.18, "tensile_surface_stress_averaged_over_directions_N_per_m": 0.7, "outer_atoms_move_out_from_slab_middle_A": {"Ru": -0.14}}, "ground_state": {"method": "r²SCAN", "program": "our DFT code", "energy_above_hull_meV_per_atom": 0, "magnetic_order_without_4f_moments": "none"}, "notes_on_the_results": {"notes": ["The cut breaks 17.4 Sm–Ru (3.27 Å), 11.6 Sm–Ge (3.29 Å), 5.8 Ru–Ge (2.43 Å), 5.8 Ru–Ru (3.01 Å) and 2.9 Ge–Ge (2.63 Å) bonds per nm², for the two new faces together."]}, "run_times": {"this_property": ["The learned potential PET-OMat, first guess at the structure, which DFT may not use (5 atoms): 9 s on 4 vCPUs (AMD EPYC).", "The learned potential PET-OMat, screening and relaxations of candidate slabs, 3 runs (at most 112 atoms): from 34 s (1 face) to 2.2 min (12 faces) on 16 vCPUs (AMD EPYC), summing to 3.4 min.", "Our DFT code, r²SCAN relaxation in a fixed cell, 5 runs (cell with vacuum): from 22 s (15 atoms, 81 k-points, 5 steps) to 1.9 min (40 atoms, 36 k-points, 6 steps) on 16 vCPUs (Intel Xeon), summing to 4.8 min.", "Our DFT code, r²SCAN single point, 4 runs: from 64 s (5 atoms, 2,366 k-points) to 2.1 min (5 atoms, 2,275 k-points) on 4 vCPUs (Intel Xeon), summing to 6.0 min.", "Our DFT code, r²SCAN single point, 6 runs: from 26 s (10 atoms, 1,134 k-points) to 97 s (40 atoms, 78 k-points, cell with vacuum) on 16 vCPUs (Intel Xeon), summing to 5.8 min.", "Together these used 4.1 vCPU-hours.", "These runs were for 5 cuts of its faces together."]}}